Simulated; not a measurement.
{"formula": "C24H16N8O12", "space_group": "P-1", "property": "refractive index and optical absorption", "method": {"name": "r²SCAN+rVV10 by independent particles, moved to HSE06's gap, without excitons, local fields, phonons or spin–orbit coupling", "program": "dft", "known_error": "In our tests on three crystals of molecules or rare-gas atoms the refractive index was 6 to 9% too high, partly because their relaxed cells are denser than the measured ones."}, "notes": ["Local fields, which are strong in a molecule or a molecular ion, would lower the index most along its bonds, and can halve the birefringence, though they hardly changed a carbonate's.", "The onsets rest on HSE06's gap, which is too narrow in such crystals, and leave out excitons, which lower a real edge and so take back much of that error, or reverse it. In our two tests, that gap lay 0.3 and 0.4 eV above the measured edge of absorption.", "Coordinates of k are in the reciprocal axes of the conventional cell."], "caution": "Some of these results are doubtful; see the notes after them.", "structure": {"cell": {"a": 4.567, "b": 9.459, "c": 14.615, "alpha": 106.88, "beta": 94.2, "gamma": 94.55}, "sites": [["C", "2i", 0.0066, 0.2375, 0.1726], ["C", "2i", 0.0539, 0.6692, 0.957], ["C", "2i", 0.071, 0.7123, 0.4491], ["C", "2i", 0.0823, 0.7741, 0.2761], ["C", "2i", 0.0871, 0.1515, 0.654], ["C", "2i", 0.0978, 0.18, 0.5665], ["C", "2i", 0.1415, 0.2391, 0.9939], ["C", "2i", 0.1975, 0.1394, 0.128], ["C", "2i", 0.2383, 0.6323, 0.3808], ["C", "2i", 0.2433, 0.6645, 0.2936], ["C", "2i", 0.2656, 0.141, 0.0367], ["C", "2i", 0.4287, 0.584, 0.2184], ["H", "2i", 0.0501, 0.7553, 0.7556], ["H", "2i", 0.0915, 0.8004, 0.2091], ["H", "2i", 0.1659, 0.5943, 0.9878], ["H", "2i", 0.2034, 0.2438, 0.9247], ["H", "2i", 0.2322, 0.1216, 0.5129], ["H", "2i", 0.2965, 0.0664, 0.1633], ["H", "2i", 0.3038, 0.5786, 0.8126], ["H", "2i", 0.3639, 0.5471, 0.3948], ["O", "2i", 0.1013, 0.2549, 0.4027], ["O", "2i", 0.245, 0.6008, 0.5603], ["O", "2i", 0.2645, 0.0188, 0.7519], ["O", "2i", 0.4143, 0.9758, 0.6099], ["O", "2i", 0.4399, 0.5181, 0.7573], ["O", "2i", 0.4485, 0.6175, 0.144], ["N", "2i", 0.0719, 0.6836, 0.5426], ["N", "2i", 0.116, 0.6698, 0.8692], ["N", "2i", 0.2673, 0.04, 0.6734], ["N", "2i", 0.4607, 0.0493, 0.9823]], "relaxed_in": "r²SCAN+rVV10", "starting_structure": "a measured one from the Crystallography Open Database"}, "values": {"refractive_index_at_long_wavelengths": 1.82, "electronic_permittivity": 3.33, "refractive_index_at_589_nm": 1.89, "refractive_index_at_589_nm_by_polarisation": {"at 48° from a": 1.48, "at 11° from c": 2.0, "at 43° from a": 2.14}, "birefringence_at_long_wavelengths": 0.579, "birefringence_at_589_nm": 0.659, "abbe_number": 16, "onset_of_direct_absorption_at_1_per_μm_eV": 3.17, "onset_above_band_gap_eV": 0.13, "onset_of_direct_absorption_at_10_per_μm_eV": 4.16, "direct_absorption_at_589_nm_per_μm": 0, "efficiency_of_an_ideal_solar_cell_0.5_μm_thick_by_direct_absorption_percent": 1.8}, "ground_state": {"method": "r²SCAN+rVV10", "program": "dft", "energy_above_hull_meV_per_atom": 454, "magnetic_order": "none"}, "notes_on_the_results": {"notes": ["Every transition is moved up by 1.23 eV, which makes the least direct gap 3.07 eV, as in HSE06. The band gap in HSE06 is 3.03 eV, and without phonons nothing is absorbed between the two.", "The transition across r²SCAN+rVV10's least direct gap, at the zone-boundary point k = (0.5, −0.5, 0.5), is forbidden or nearly so: its Kane energy 2|p|²/m is under 0.01 eV. The first transition at that point whose mean Kane energy is 1 eV or more lies 1.18 eV higher.", "Some polarisation reaches 1 per μm at 3.10 eV, but from 3.44 to 3.88 eV none does, and only at 4.10 eV do they all. The first polarisation lies at 8° from c and the last at 54° from b, 76° apart. In between, the strongest absorption falls back to 0.06 per μm, at 3.68 eV.", "Up to 10 eV, the mean ε₂, smoothed by 0.1 eV, has 6 peaks, of which the lowest in energy and the most prominent are 0.22 at 3.3 eV, 3.6 at 4.6 eV, 3.4 at 6.0 eV and 3.1 at 6.7 eV.", "Sunlight (AM1.5G) offers 1.7 mA/cm² above the band gap of 3.03 eV, of which a film 500 nm thick on a mirror, with no reflection at its front, absorbs 0.7. With only the radiative loss of a perfect absorber with that gap, a film's efficiency would be 1.8%.", "A weaker band lies below the main absorption, and the onset at 1 per μm may be either's.", "The remaining notes are on the crystal's structure and ground state.", "Its volume ends 8% smaller than in the measured structure from which it began. The calculation leaves out thermal and zero-point expansion.", "In our tests on crystals of molecules, so narrow a gap in r²SCAN+rVV10 was typically 25 to 40% narrower than HSE06's, which may itself be too narrow."]}, "run_times": {"this_property": ["HSE06 single point with band energies (60 atoms, 20 k-points, bands at 8 k-points): 34 s on 32 vCPUs (AMD EPYC).", "r²SCAN+rVV10 single point with independent-particle optics (60 atoms, 36 k-points, 18-point k-mesh for the optics, 257 bands, k·p interpolation between the k-points): 50 s on 16 vCPUs (AMD EPYC).", "r²SCAN+rVV10 single point with independent-particle optics (60 atoms, 36 k-points, 1 k-point for the optics, 78 empty bands): 43 s on 16 vCPUs (AMD EPYC).", "Together these used 43 vCPU-minutes."]}}